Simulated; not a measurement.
{"formula": "Ag4Zn3Ga4", "space_group": "Pmmm", "property": "orbital make-up of the electronic states", "method": {"name": "r²SCAN, with Löwdin's projections of the states", "program": "our DFT code", "known_error": "In our tests on 61 crystals, our DFT code and VASP agreed within 0.05 eV on a centre and 1 point on a share nine times in ten, but another choice of orbitals often changes a share by 10 to 60% of itself, and typically moves a centre by 0.1 eV, or by 0.3 for an early metal's d and 0.7 for a metal's p."}, "notes": ["Our DFT code projects the states on free atoms' orbitals, made orthogonal by Löwdin's method, and our own script averages over energy, so counts and shares are approximate.", "A shell's centre is the mean energy of the middle 80% of its filled states, over all its element's atoms, and its marks are the means around their 10% and 90% points. Its count includes its share of the bonds, so a formally empty shell has one too.", "In our tests against measurement (in arXiv:1505.05245 and arXiv:2007.11150), r²SCAN put the d states of Zn and Cd 1.6 to 3.2 eV too high.", "Energies are from the Fermi level, and states are counted down to −12 eV, or −17 for Zn 3d, Ga 4s and Ga 4p. A shell may have gaps between its marks, so its centre is a mean and needn't be a level. Weight in a distant band can pull a mark far out, and the centre too.", "Densities of states are of both spins, and are converged to about 5%, except beside narrow peaks and in dips. Those at the Fermi level are averaged over about 0.1 eV, so beside a steep edge they take in its tail.", "The rest of the states lies in shells that aren't named, such as most elements' outer s, or in no orbital, as between the atoms. Most metals' empty p shells aren't projected on, so their neighbours' counts and shares take in part of that weight."], "structure": {"cell": {"a": 2.82, "b": 2.877, "c": 22.665}, "sites": [["Ag", "2q", 0, 0, 0.3581], ["Ag", "2s", 0.5, 0, 0.0851], ["Zn", "1e", 0, 0.5, 0], ["Zn", "2t", 0.5, 0.5, 0.272], ["Ga", "2q", 0, 0, 0.1889], ["Ga", "2t", 0.5, 0.5, 0.4448]], "relaxed_in": "r²SCAN", "starting_structure": "a calculated one from the Alexandria database"}, "values": {"filled_shells": {"Ag 4d": {"electrons_per_atom": 9.8, "centre_eV": -5.34, "lower_mark_eV": -6.7, "upper_mark_eV": -4.1}, "Zn 3d": {"electrons_per_atom": 10.0, "centre_eV": -7.81, "lower_mark_eV": -8.2, "upper_mark_eV": -7.2}, "Ga 4s": {"electrons_per_atom": 1.3, "centre_eV": -6.2, "lower_mark_eV": -9.9, "upper_mark_eV": -1.5}, "Ga 4p": {"electrons_per_atom": 2.3, "centre_eV": -3.84, "lower_mark_eV": -8.5, "upper_mark_eV": -0.7}}, "states_at_the_fermi_level_per_eV_per_atom": 0.29, "mean_states_per_eV_per_atom_in_ranges_from_the_fermi_level": {"−1.5 to 0 eV": 0.3, "−0.3 to 0 eV": 0.3, "0 to 0.3 eV": 0.28, "0 to 1.5 eV": 0.27}, "shares_at_the_fermi_level_percent": {"Ga 4p": 42, "Ga 4s": 11, "Ag 4d": 7, "Zn 3d": 1, "the rest": 39}, "states_at_the_fermi_level_per_eV_per_atom_of_its_element": {"Ag 4d": 0.053, "Zn 3d": 0.008, "Ga 4s": 0.091, "Ga 4p": 0.34}}, "ground_state": {"method": "r²SCAN", "program": "our DFT code", "energy_above_hull_meV_per_atom": 66, "magnetic_order": "none"}, "notes_on_the_results": {"notes": ["Within 1.5 eV of the Fermi level the density of states, per eV and atom and averaged over about 0.1 eV, is highest (0.34) at −1.45 eV. Within 1.5 eV of the Fermi level it is lowest (0.22) at +1.05 eV.", "The remaining notes are on the crystal's structure and ground state.", "The crystal's relaxation began in space group P-1 with 11 atoms in the primitive cell, and ended within 0.03 Å of the higher symmetry of space group Pmmm."]}, "run_times": {"this_property": ["Our DFT code, r²SCAN single point with density of states (11 atoms, 468 k-points, 1,587-point k-mesh for the density of states): 43 s on 16 vCPUs (AMD EPYC)."]}}